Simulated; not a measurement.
{"material": "amorphous La₂O₃ on GaN", "family": "amorphous insulators on GaN and silicon carbide", "design": {"channel": "GaN", "host": "La", "guest": null, "share": 0.3, "nitrogen": 0}, "what": "one periodic stack of amorphous La₂O₃ and GaN(0001), with two interfaces", "formula": "Ga120La38H18N120O66", "method": "Quenched from the melt with the learned potential PET-MAD, and partly relaxed in r²SCAN with the channel's inner planes held. The barriers use this stack's line-up, HSE06 edges for the channel, and dielectric-dependent PBE0 edges for the vibrating glass. The channel is two mirrored halves, whose backs are capped with hydrogen and face each other across a gap.", "check_against_measurements": {"summary": "Barriers for holes were compared with 18 photoemission values from three groups, mostly of simple oxides on GaN. A change of insulator within one group's values was 0.63 eV off, against 1.03 eV for predicting no change, but among the metal oxides alone it was hardly better than predicting no change. Barriers for electrons failed the same check (1.6 eV off, no better than no change), and oxynitrides, the interface's own dipole and the other properties are unchecked.", "properties": {"barrier for holes": {"bar": "missed, with an error in a change of 0.63 eV, where 0.5 was allowed and predicting no change gives 1.03", "least_change_taken_as_resolved": "0.65 eV"}}, "failed": {"barrier for electrons": "an error in a change of 1.63 eV, against a bar of 0.50 and 1.60 for predicting no change"}}, "caveats": ["The hybrid's gaps of these glasses can miss those of real films by about 2 eV either way. Silica's is 9.9 eV against a measured 8.9 (Afanas'ev and Stesmans, 2000), and MgO's barriers on GaN are 2.3 eV for holes and 0.1 for electrons, against a measured 1.2 and 2.8 (Supardan and colleagues, 2019)."], "caution": "Some of these results are doubtful; see the notes after them.", "against_photoemission": "In this design's mean, the barrier for holes is 0.65 eV below one group's measured value.", "quench_ps": 13.8, "barriers_ev": {"electrons": 1.606, "holes": 0.306}, "r2scan_gap_at_one_k_point_ev": 2.25, "largest_force_left_ev_angstrom": 0.069, "structure_from_learned_potential": {"lattice_angstrom": [[9.567, 5.524, 0.0], [-9.567, 5.524, 0.0], [0.0, 0.0, 47.806]], "sites_fractional": [["Ga", 0.9985, 0.4949, 0.5876], ["Ga", 0.1665, 0.8373, 0.59], ["Ga", 0.9925, 0.992, 0.5873], ["Ga", 0.1613, 0.3254, 0.5873], ["Ga", 0.3279, 0.672, 0.5896], ["Ga", 0.3344, 0.1685, 0.5779], ["Ga", 0.4926, 0.4991, 0.5887], ["Ga", 0.6616, 0.8252, 0.5875], ["Ga", 0.5039, 0.0003, 0.5778], ["Ga", 0.6675, 0.3321, 0.5891], ["Ga", 0.8378, 0.6646, 0.5876], ["Ga", 0.8336, 0.1597, 0.5865], ["N", 0.1627, 0.6695, 0.5746], ["N", 0.3343, 0.9995, 0.5731], ["N", 0.1631, 0.16, 0.5728], ["N", 0.3272, 0.5017, 0.575], ["N", 0.4962, 0.8296, 0.573], ["N", 0.5019, 0.3355, 0.5736], ["N", 0.6654, 0.6595, 0.5743], ["N", 0.8281, 0.9917, 0.5727], ["N", 0.6689, 0.1687, 0.5729], ["N", 0.8319, 0.4951, 0.5738], ["N", 0.0018, 0.8319, 0.5736], ["N", 0.9981, 0.3281, 0.5732], ["Ga", 0.166, 0.6668, 0.5336], ["Ga", 0.3309, 0.9973, 0.5307], ["Ga", 0.1633, 0.1659, 0.5315], ["Ga", 0.3325, 0.5006, 0.5336], ["Ga", 0.4995, 0.8295, 0.5317], ["Ga", 0.5036, 0.337, 0.532], ["Ga", 0.6672, 0.6656, 0.5333], ["Ga", 0.8325, 0.9986, 0.5325], ["Ga", 0.67, 0.1701, 0.5316], ["Ga", 0.834, 0.5001, 0.5331], ["Ga", 0.0, 0.8327, 0.533], ["Ga", 1.0, 0.3334, 0.5327], ["N", 0.0, 0.5, 0.5192], ["N", 0.1667, 0.8333, 0.5192], ["N", 0.0, 0.0, 0.5192], ["N", 0.1667, 0.3333, 0.5192], ["N", 0.3333, 0.6667, 0.5192], ["N", 0.3333, 0.1667, 0.5192], ["N", 0.5, 0.5, 0.5192], ["N", 0.6667, 0.8333, 0.5192], ["N", 0.5, 0.0, 0.5192], ["N", 0.6667, 0.3333, 0.5192], ["N", 0.8333, 0.6667, 0.5192], ["N", 0.8333, 0.1667, 0.5192], ["Ga", 0.0, 0.5, 0.4782], ["Ga", 0.1667, 0.8333, 0.4782], ["Ga", 0.0, 0.0, 0.4782], ["Ga", 0.1667, 0.3333, 0.4782], ["Ga", 0.3333, 0.6667, 0.4782], ["Ga", 0.3333, 0.1667, 0.4782], ["Ga", 0.5, 0.5, 0.4782], ["Ga", 0.6667, 0.8333, 0.4782], ["Ga", 0.5, 0.0, 0.4782], ["Ga", 0.6667, 0.3333, 0.4782], ["Ga", 0.8333, 0.6667, 0.4782], ["Ga", 0.8333, 0.1667, 0.4782], ["N", 0.1667, 0.6667, 0.4649], ["N", 0.3333, 1.0, 0.4649], ["N", 0.1667, 0.1667, 0.4649], ["N", 0.3333, 0.5, 0.4649], ["N", 0.5, 0.8333, 0.4649], ["N", 0.5, 0.3333, 0.4649], ["N", 0.6667, 0.6667, 0.4649], ["N", 0.8333, 1.0, 0.4649], ["N", 0.6667, 0.1667, 0.4649], ["N", 0.8333, 0.5, 0.4649], ["N", 0.0, 0.8333, 0.4649], ["N", 1.0, 0.3333, 0.4649], ["Ga", 0.1667, 0.6667, 0.4239], ["Ga", 0.3333, 1.0, 0.4239], ["Ga", 0.1667, 0.1667, 0.4239], ["Ga", 0.3333, 0.5, 0.4239], ["Ga", 0.5, 0.8333, 0.4239], ["Ga", 0.5, 0.3333, 0.4239], ["Ga", 0.6667, 0.6667, 0.4239], ["Ga", 0.8333, 1.0, 0.4239], ["Ga", 0.6667, 0.1667, 0.4239], ["Ga", 0.8333, 0.5, 0.4239], ["Ga", 0.0, 0.8333, 0.4239], ["Ga", 1.0, 0.3333, 0.4239], ["N", 0.0, 0.5, 0.4105], ["N", 0.1667, 0.8333, 0.4105], ["N", 0.0, 0.0, 0.4105], ["N", 0.1667, 0.3333, 0.4105], ["N", 0.3333, 0.6667, 0.4105], ["N", 0.3333, 0.1667, 0.4105], ["N", 0.5, 0.5, 0.4105], ["N", 0.6667, 0.8333, 0.4105], ["N", 0.5, 0.0, 0.4105], ["N", 0.6667, 0.3333, 0.4105], ["N", 0.8333, 0.6667, 0.4105], ["N", 0.8333, 0.1667, 0.4105], ["Ga", 0.0, 0.5, 0.3696], ["Ga", 0.1667, 0.8333, 0.3696], ["Ga", 0.0, 0.0, 0.3696], ["Ga", 0.1667, 0.3333, 0.3696], ["Ga", 0.3333, 0.6667, 0.3696], ["Ga", 0.3333, 0.1667, 0.3696], ["Ga", 0.5, 0.5, 0.3696], ["Ga", 0.6667, 0.8333, 0.3696], ["Ga", 0.5, 0.0, 0.3696], ["Ga", 0.6667, 0.3333, 0.3696], ["Ga", 0.8333, 0.6667, 0.3696], ["Ga", 0.8333, 0.1667, 0.3696], ["N", 0.1667, 0.6667, 0.3562], ["N", 0.3333, 1.0, 0.3562], ["N", 0.1667, 0.1667, 0.3562], ["N", 0.3333, 0.5, 0.3562], ["N", 0.5, 0.8333, 0.3562], ["N", 0.5, 0.3333, 0.3562], ["N", 0.6667, 0.6667, 0.3562], ["N", 0.8333, 1.0, 0.3562], ["N", 0.6667, 0.1667, 0.3562], ["N", 0.8333, 0.5, 0.3562], ["N", 0.0, 0.8333, 0.3562], ["N", 1.0, 0.3333, 0.3562], ["H", 0.3333, 1.0, 0.3349], ["H", 0.1667, 0.1667, 0.3349], ["H", 0.3333, 0.5, 0.3349], ["H", 0.5, 0.8333, 0.3349], ["H", 0.6667, 0.6667, 0.3349], ["H", 0.6667, 0.1667, 0.3349], ["H", 0.8333, 0.5, 0.3349], ["H", 0.0, 0.8333, 0.3349], ["H", 1.0, 0.3333, 0.3349], ["Ga", 0.9982, 0.4948, 0.9989], ["Ga", 0.1732, 0.8403, 0.0002], ["Ga", 0.0005, 0.9974, 0.0001], ["Ga", 0.1684, 0.3325, 0.996], ["Ga", 0.3264, 0.6656, 0.9984], ["Ga", 0.3369, 0.1733, 0.0112], ["Ga", 0.5019, 0.5064, 0.9978], ["Ga", 0.6639, 0.8321, 0.999], ["Ga", 0.505, 0.0035, 0.0098], ["Ga", 0.6671, 0.337, 0.9973], ["Ga", 0.8375, 0.6685, 0.9985], ["Ga", 0.8384, 0.1629, 0.9992], ["N", 0.163, 0.6674, 0.013], ["N", 0.338, 0.0049, 0.0159], ["N", 0.1664, 0.1676, 0.014], ["N", 0.3329, 0.5015, 0.0119], ["N", 0.4959, 0.8312, 0.0138], ["N", 0.5046, 0.3406, 0.0134], ["N", 0.6695, 0.6685, 0.0126], ["N", 0.8327, 0.9957, 0.0136], ["N", 0.6721, 0.1721, 0.013], ["N", 0.8325, 0.4988, 0.0126], ["N", 0.0037, 0.8335, 0.0135], ["N", 0.0036, 0.3309, 0.0125], ["Ga", 0.1658, 0.6659, 0.0538], ["Ga", 0.3315, 0.9978, 0.0572], ["Ga", 0.1626, 0.1672, 0.0553], ["Ga", 0.3329, 0.4995, 0.0531], ["Ga", 0.4995, 0.8295, 0.0553], ["Ga", 0.505, 0.3387, 0.0552], ["Ga", 0.6678, 0.6671, 0.0535], ["Ga", 0.8328, 0.9991, 0.0541], ["Ga", 0.6711, 0.1711, 0.0549], ["Ga", 0.8344, 0.501, 0.0535], ["Ga", 0.9996, 0.8327, 0.0541], ["Ga", 0.0014, 0.3337, 0.0535], ["N", 0.0, 0.5, 0.0677], ["N", 0.1667, 0.8333, 0.0677], ["N", 0.0, 0.0, 0.0677], ["N", 0.1667, 0.3333, 0.0677], ["N", 0.3333, 0.6667, 0.0677], ["N", 0.3333, 0.1667, 0.0677], ["N", 0.5, 0.5, 0.0677], ["N", 0.6667, 0.8333, 0.0677], ["N", 0.5, 0.0, 0.0677], ["N", 0.6667, 0.3333, 0.0677], ["N", 0.8333, 0.6667, 0.0677], ["N", 0.8333, 0.1667, 0.0677], ["Ga", 0.0, 0.5, 0.1087], ["Ga", 0.1667, 0.8333, 0.1087], ["Ga", 0.0, 0.0, 0.1087], ["Ga", 0.1667, 0.3333, 0.1087], ["Ga", 0.3333, 0.6667, 0.1087], ["Ga", 0.3333, 0.1667, 0.1087], ["Ga", 0.5, 0.5, 0.1087], ["Ga", 0.6667, 0.8333, 0.1087], ["Ga", 0.5, 0.0, 0.1087], ["Ga", 0.6667, 0.3333, 0.1087], ["Ga", 0.8333, 0.6667, 0.1087], ["Ga", 0.8333, 0.1667, 0.1087], ["N", 0.1667, 0.6667, 0.122], ["N", 0.3333, 1.0, 0.122], ["N", 0.1667, 0.1667, 0.122], ["N", 0.3333, 0.5, 0.122], ["N", 0.5, 0.8333, 0.122], ["N", 0.5, 0.3333, 0.122], ["N", 0.6667, 0.6667, 0.122], ["N", 0.8333, 1.0, 0.122], ["N", 0.6667, 0.1667, 0.122], ["N", 0.8333, 0.5, 0.122], ["N", 0.0, 0.8333, 0.122], ["N", 1.0, 0.3333, 0.122], ["Ga", 0.1667, 0.6667, 0.163], ["Ga", 0.3333, 1.0, 0.163], ["Ga", 0.1667, 0.1667, 0.163], ["Ga", 0.3333, 0.5, 0.163], ["Ga", 0.5, 0.8333, 0.163], ["Ga", 0.5, 0.3333, 0.163], ["Ga", 0.6667, 0.6667, 0.163], ["Ga", 0.8333, 1.0, 0.163], ["Ga", 0.6667, 0.1667, 0.163], ["Ga", 0.8333, 0.5, 0.163], ["Ga", 0.0, 0.8333, 0.163], ["Ga", 1.0, 0.3333, 0.163], ["N", 0.0, 0.5, 0.1764], ["N", 0.1667, 0.8333, 0.1764], ["N", 0.0, 0.0, 0.1764], ["N", 0.1667, 0.3333, 0.1764], ["N", 0.3333, 0.6667, 0.1764], ["N", 0.3333, 0.1667, 0.1764], ["N", 0.5, 0.5, 0.1764], ["N", 0.6667, 0.8333, 0.1764], ["N", 0.5, 0.0, 0.1764], ["N", 0.6667, 0.3333, 0.1764], ["N", 0.8333, 0.6667, 0.1764], ["N", 0.8333, 0.1667, 0.1764], ["Ga", 0.0, 0.5, 0.2173], ["Ga", 0.1667, 0.8333, 0.2173], ["Ga", 0.0, 0.0, 0.2173], ["Ga", 0.1667, 0.3333, 0.2173], ["Ga", 0.3333, 0.6667, 0.2173], ["Ga", 0.3333, 0.1667, 0.2173], ["Ga", 0.5, 0.5, 0.2173], ["Ga", 0.6667, 0.8333, 0.2173], ["Ga", 0.5, 0.0, 0.2173], ["Ga", 0.6667, 0.3333, 0.2173], ["Ga", 0.8333, 0.6667, 0.2173], ["Ga", 0.8333, 0.1667, 0.2173], ["N", 0.1667, 0.6667, 0.2307], ["N", 0.3333, 1.0, 0.2307], ["N", 0.1667, 0.1667, 0.2307], ["N", 0.3333, 0.5, 0.2307], ["N", 0.5, 0.8333, 0.2307], ["N", 0.5, 0.3333, 0.2307], ["N", 0.6667, 0.6667, 0.2307], ["N", 0.8333, 1.0, 0.2307], ["N", 0.6667, 0.1667, 0.2307], ["N", 0.8333, 0.5, 0.2307], ["N", 0.0, 0.8333, 0.2307], ["N", 1.0, 0.3333, 0.2307], ["H", 0.3333, 1.0, 0.252], ["H", 0.1667, 0.1667, 0.252], ["H", 0.3333, 0.5, 0.252], ["H", 0.5, 0.8333, 0.252], ["H", 0.6667, 0.6667, 0.252], ["H", 0.6667, 0.1667, 0.252], ["H", 0.8333, 0.5, 0.252], ["H", 0.0, 0.8333, 0.252], ["H", 1.0, 0.3333, 0.252], ["O", 0.8495, 0.2491, 0.7084], ["O", 0.1956, 0.32, 0.9586], ["O", 0.6283, 0.7973, 0.6246], ["La", 0.0675, 0.2576, 0.7086], ["O", 0.6856, 0.0278, 0.9089], ["O", 0.2037, 0.2192, 0.7433], ["O", 0.1577, 0.2882, 0.6247], ["O", 0.5138, 0.5162, 0.9596], ["O", 0.715, 0.8827, 0.7238], ["O", 0.3168, 0.98, 0.8509], ["La", 0.6266, 0.4682, 0.769], ["La", 0.3002, 0.4563, 0.7616], ["O", 0.8401, 0.501, 0.7947], ["O", 0.3512, 0.0708, 0.6795], ["La", 0.7214, 0.4397, 0.841], ["O", 0.7691, 0.7492, 0.904], ["La", 0.3603, 0.4828, 0.8385], ["La", 0.6493, 0.0648, 0.7239], ["O", 0.4645, 0.4725, 0.6265], ["O", 0.1015, 0.4986, 0.7487], ["O", 0.8128, 0.1313, 0.6237], ["O", 0.6458, 0.0407, 0.6733], ["La", 0.034, 0.4975, 0.8729], ["O", 0.4051, 0.06, 0.916], ["La", 0.2624, 0.4841, 0.6498], ["La", 0.6636, 0.5231, 0.6507], ["O", 0.2119, 0.6182, 0.8364], ["O", 0.5421, 0.2743, 0.8055], ["O", 0.4852, 0.4629, 0.7316], ["La", 0.8062, 0.2886, 0.9327], ["O", 0.6511, 0.3314, 0.9592], ["O", 0.1492, 0.7343, 0.8886], ["La", 0.7929, 0.9451, 0.6525], ["O", 0.1124, 0.0171, 0.9053], ["O", 0.4237, 0.7129, 0.752], ["La", 0.9007, 0.8287, 0.7136], ["O", 0.2236, 0.4668, 0.8831], ["O", 0.6554, 0.2634, 0.8737], ["La", 0.2561, 0.7781, 0.7349], ["O", 0.8849, 0.3253, 0.832], ["La", 0.683, 0.5345, 0.9286], ["O", 0.2703, 0.3073, 0.6827], ["La", 0.4757, 0.9077, 0.9382], ["O", 0.829, 0.1402, 0.9616], ["La", 0.3727, 0.8026, 0.864], ["La", 0.0893, 0.8839, 0.8666], ["La", 0.0352, 0.1248, 0.816], ["O", 0.8781, 0.5128, 0.9087], ["O", 0.7247, 0.7161, 0.6818], ["La", 0.0718, 0.5263, 0.7982], ["O", 0.856, 0.6755, 0.9599], ["O", 0.3931, 0.0188, 0.7471], ["La", 0.8296, 0.9425, 0.9344], ["O", 0.8961, 0.6879, 0.8428], ["O", 0.0056, 0.4808, 0.6257], ["La", 0.1133, 0.2223, 0.8903], ["O", 0.1984, 0.8831, 0.6279], ["O", 0.0057, 0.0417, 0.6853], ["O", 0.4856, 0.5466, 0.7934], ["O", 0.8083, 0.8609, 0.8065], ["La", 0.3405, 0.5209, 0.9313], ["La", 0.7468, 0.1175, 0.8654], ["La", 0.3784, 0.2077, 0.7188], ["O", 0.6733, 0.3056, 0.7447], ["La", 0.7171, 0.2213, 0.7916], ["O", 0.9338, 0.2768, 0.8929], ["O", 0.9848, 0.9836, 0.6252], ["O", 0.9911, 0.481, 0.9605], ["La", 0.0458, 0.664, 0.6541], ["O", 0.3845, 0.7742, 0.6928], ["La", 0.7286, 0.7629, 0.8579], ["La", 0.3452, 0.0169, 0.8004], ["O", 0.1701, 0.3723, 0.8025], ["O", 0.7409, 0.0632, 0.7681], ["La", 0.4215, 0.1938, 0.8789], ["O", 0.861, 0.6587, 0.6259], ["La", 0.187, 0.1099, 0.6512], ["O", 0.2256, 0.2301, 0.8491], ["O", 0.2248, 0.889, 0.9633], ["La", 0.8264, 0.2903, 0.6557], ["La", 0.8991, 0.4767, 0.7223], ["O", 0.0815, 0.4425, 0.6801], ["O", 0.0224, 0.0038, 0.9624], ["La", 0.4231, 0.9223, 0.6561], ["La", 0.2547, 0.114, 0.9444], ["O", 0.6383, 0.8371, 0.9614], ["O", 0.0557, 0.7293, 0.7053], ["O", 0.9175, 0.0383, 0.8585], ["O", 0.573, 0.5054, 0.859], ["O", 0.4278, 0.7482, 0.9061], ["O", 0.3152, 0.6789, 0.9604], ["O", 0.663, 0.3237, 0.6272], ["O", 0.5494, 0.002, 0.8136], ["La", 0.5982, 0.8335, 0.7908], ["La", 0.5302, 0.6884, 0.7103], ["O", 0.1176, 0.977, 0.812], ["O", 0.1641, 0.7694, 0.7821], ["O", 0.8249, 0.6632, 0.749], ["O", 0.3496, 0.3038, 0.9107], ["La", 0.9442, 0.7605, 0.7937], ["La", 0.0608, 0.6871, 0.938], ["O", 0.8265, 0.4876, 0.6774], ["O", 0.3172, 0.6985, 0.6277], ["O", 0.5286, 0.7475, 0.8403]]}, "structure_after_r2scan": {"lattice_angstrom": [[9.567, 5.524, 0.0], [-9.567, 5.524, 0.0], [0.0, 0.0, 47.806]], "sites_fractional": [["Ga", 0.9984, 0.4949, 0.5877], ["Ga", 0.1657, 0.8366, 0.5899], ["Ga", 0.9913, 0.991, 0.588], ["Ga", 0.1619, 0.3259, 0.5874], ["Ga", 0.327, 0.6712, 0.5895], ["Ga", 0.3339, 0.1689, 0.5785], ["Ga", 0.4934, 0.5007, 0.5888], ["Ga", 0.6613, 0.8273, 0.5881], ["Ga", 0.5041, 0.0003, 0.5783], ["Ga", 0.667, 0.3318, 0.5888], ["Ga", 0.8374, 0.6644, 0.5882], ["Ga", 0.8356, 0.1602, 0.5867], ["N", 0.1623, 0.6694, 0.5743], ["N", 0.3345, 0.0, 0.5731], ["N", 0.1621, 0.1592, 0.5728], ["N", 0.3275, 0.5018, 0.5747], ["N", 0.4953, 0.8294, 0.5728], ["N", 0.5013, 0.3359, 0.5736], ["N", 0.6662, 0.662, 0.5746], ["N", 0.8282, 0.9917, 0.5727], ["N", 0.6697, 0.1681, 0.573], ["N", 0.8317, 0.4952, 0.5737], ["N", 0.0011, 0.8315, 0.5737], ["N", 0.9992, 0.3291, 0.5731], ["Ga", 0.1658, 0.6668, 0.5337], ["Ga", 0.331, 0.9975, 0.5311], ["Ga", 0.163, 0.1657, 0.5319], ["Ga", 0.3325, 0.5007, 0.5338], ["Ga", 0.4994, 0.8296, 0.5319], ["Ga", 0.5034, 0.3371, 0.5323], ["Ga", 0.6675, 0.6662, 0.5337], ["Ga", 0.8325, 0.9985, 0.5328], ["Ga", 0.6701, 0.1699, 0.532], ["Ga", 0.8341, 0.5003, 0.5333], ["Ga", 0.9998, 0.8326, 0.5334], ["Ga", 0.0002, 0.3336, 0.5329], ["N", 0.0, 0.5, 0.5192], ["N", 0.1667, 0.8333, 0.5192], ["N", 0.0, 0.0, 0.5192], ["N", 0.1667, 0.3333, 0.5192], ["N", 0.3333, 0.6667, 0.5192], ["N", 0.3333, 0.1667, 0.5192], ["N", 0.5, 0.5, 0.5192], ["N", 0.6667, 0.8333, 0.5192], ["N", 0.5, 0.0, 0.5192], ["N", 0.6667, 0.3333, 0.5192], ["N", 0.8333, 0.6667, 0.5192], ["N", 0.8333, 0.1667, 0.5192], ["Ga", 0.0, 0.5, 0.4782], ["Ga", 0.1667, 0.8333, 0.4782], ["Ga", 0.0, 0.0, 0.4782], ["Ga", 0.1667, 0.3333, 0.4782], ["Ga", 0.3333, 0.6667, 0.4782], ["Ga", 0.3333, 0.1667, 0.4782], ["Ga", 0.5, 0.5, 0.4782], ["Ga", 0.6667, 0.8333, 0.4782], ["Ga", 0.5, 0.0, 0.4782], ["Ga", 0.6667, 0.3333, 0.4782], ["Ga", 0.8333, 0.6667, 0.4782], ["Ga", 0.8333, 0.1667, 0.4782], ["N", 0.1667, 0.6667, 0.4649], ["N", 0.3333, 1.0, 0.4649], ["N", 0.1667, 0.1667, 0.4649], ["N", 0.3333, 0.5, 0.4649], ["N", 0.5, 0.8333, 0.4649], ["N", 0.5, 0.3333, 0.4649], ["N", 0.6667, 0.6667, 0.4649], ["N", 0.8333, 1.0, 0.4649], ["N", 0.6667, 0.1667, 0.4649], ["N", 0.8333, 0.5, 0.4649], ["N", 0.0, 0.8333, 0.4649], ["N", 1.0, 0.3333, 0.4649], ["Ga", 0.1667, 0.6667, 0.4239], ["Ga", 0.3333, 1.0, 0.4239], ["Ga", 0.1667, 0.1667, 0.4239], ["Ga", 0.3333, 0.5, 0.4239], ["Ga", 0.5, 0.8333, 0.4239], ["Ga", 0.5, 0.3333, 0.4239], ["Ga", 0.6667, 0.6667, 0.4239], ["Ga", 0.8333, 1.0, 0.4239], ["Ga", 0.6667, 0.1667, 0.4239], ["Ga", 0.8333, 0.5, 0.4239], ["Ga", 0.0, 0.8333, 0.4239], ["Ga", 1.0, 0.3333, 0.4239], ["N", 0.0, 0.5, 0.4105], ["N", 0.1667, 0.8333, 0.4105], ["N", 0.0, 0.0, 0.4105], ["N", 0.1667, 0.3333, 0.4105], ["N", 0.3333, 0.6667, 0.4105], ["N", 0.3333, 0.1667, 0.4105], ["N", 0.5, 0.5, 0.4105], ["N", 0.6667, 0.8333, 0.4105], ["N", 0.5, 0.0, 0.4105], ["N", 0.6667, 0.3333, 0.4105], ["N", 0.8333, 0.6667, 0.4105], ["N", 0.8333, 0.1667, 0.4105], ["Ga", 0.0, 0.5, 0.3696], ["Ga", 0.1667, 0.8333, 0.3696], ["Ga", 0.0, 0.0, 0.3696], ["Ga", 0.1667, 0.3333, 0.3696], ["Ga", 0.3333, 0.6667, 0.3696], ["Ga", 0.3333, 0.1667, 0.3696], ["Ga", 0.5, 0.5, 0.3696], ["Ga", 0.6667, 0.8333, 0.3696], ["Ga", 0.5, 0.0, 0.3696], ["Ga", 0.6667, 0.3333, 0.3696], ["Ga", 0.8333, 0.6667, 0.3696], ["Ga", 0.8333, 0.1667, 0.3696], ["N", 0.1667, 0.6667, 0.3562], ["N", 0.3333, 1.0, 0.3562], ["N", 0.1667, 0.1667, 0.3562], ["N", 0.3333, 0.5, 0.3562], ["N", 0.5, 0.8333, 0.3562], ["N", 0.5, 0.3333, 0.3562], ["N", 0.6667, 0.6667, 0.3562], ["N", 0.8333, 1.0, 0.3562], ["N", 0.6667, 0.1667, 0.3562], ["N", 0.8333, 0.5, 0.3562], ["N", 0.0, 0.8333, 0.3562], ["N", 1.0, 0.3333, 0.3562], ["H", 0.3333, 1.0, 0.3349], ["H", 0.1667, 0.1667, 0.3349], ["H", 0.3333, 0.5, 0.3349], ["H", 0.5, 0.8333, 0.3349], ["H", 0.6667, 0.6667, 0.3349], ["H", 0.6667, 0.1667, 0.3349], ["H", 0.8333, 0.5, 0.3349], ["H", 0.0, 0.8333, 0.3349], ["H", 1.0, 0.3333, 0.3349], ["Ga", 0.9986, 0.4959, 0.9985], ["Ga", 0.1727, 0.8412, 0.0001], ["Ga", 0.9995, 0.9981, 0.9999], ["Ga", 0.1693, 0.3346, 0.9962], ["Ga", 0.327, 0.6673, 0.9983], ["Ga", 0.3373, 0.1741, 0.0107], ["Ga", 0.5025, 0.5083, 0.9975], ["Ga", 0.6649, 0.834, 0.9986], ["Ga", 0.5056, 0.0044, 0.0092], ["Ga", 0.6677, 0.3384, 0.9974], ["Ga", 0.8378, 0.6694, 0.9982], ["Ga", 0.8393, 0.1648, 0.999], ["N", 0.1633, 0.6687, 0.013], ["N", 0.3385, 0.0059, 0.0159], ["N", 0.1669, 0.1684, 0.0139], ["N", 0.3341, 0.5035, 0.0122], ["N", 0.4968, 0.8325, 0.0138], ["N", 0.5046, 0.3418, 0.0134], ["N", 0.6704, 0.6702, 0.0125], ["N", 0.8328, 0.9974, 0.0138], ["N", 0.6725, 0.1731, 0.0131], ["N", 0.8332, 0.5, 0.0127], ["N", 0.0038, 0.8346, 0.0136], ["N", 0.0044, 0.3326, 0.0127], ["Ga", 0.1656, 0.6659, 0.0535], ["Ga", 0.3317, 0.9981, 0.0568], ["Ga", 0.1627, 0.1672, 0.055], ["Ga", 0.3331, 0.4999, 0.0529], ["Ga", 0.4995, 0.8297, 0.0549], ["Ga", 0.5049, 0.3389, 0.0548], ["Ga", 0.668, 0.6674, 0.0532], ["Ga", 0.8327, 0.9992, 0.0539], ["Ga", 0.6711, 0.1711, 0.0546], ["Ga", 0.8345, 0.5012, 0.0532], ["Ga", 0.9994, 0.8326, 0.0539], ["Ga", 0.0015, 0.334, 0.0533], ["N", 0.0, 0.5, 0.0677], ["N", 0.1667, 0.8333, 0.0677], ["N", 0.0, 0.0, 0.0677], ["N", 0.1667, 0.3333, 0.0677], ["N", 0.3333, 0.6667, 0.0677], ["N", 0.3333, 0.1667, 0.0677], ["N", 0.5, 0.5, 0.0677], ["N", 0.6667, 0.8333, 0.0677], ["N", 0.5, 0.0, 0.0677], ["N", 0.6667, 0.3333, 0.0677], ["N", 0.8333, 0.6667, 0.0677], ["N", 0.8333, 0.1667, 0.0677], ["Ga", 0.0, 0.5, 0.1087], ["Ga", 0.1667, 0.8333, 0.1087], ["Ga", 0.0, 0.0, 0.1087], ["Ga", 0.1667, 0.3333, 0.1087], ["Ga", 0.3333, 0.6667, 0.1087], ["Ga", 0.3333, 0.1667, 0.1087], ["Ga", 0.5, 0.5, 0.1087], ["Ga", 0.6667, 0.8333, 0.1087], ["Ga", 0.5, 0.0, 0.1087], ["Ga", 0.6667, 0.3333, 0.1087], ["Ga", 0.8333, 0.6667, 0.1087], ["Ga", 0.8333, 0.1667, 0.1087], ["N", 0.1667, 0.6667, 0.122], ["N", 0.3333, 1.0, 0.122], ["N", 0.1667, 0.1667, 0.122], ["N", 0.3333, 0.5, 0.122], ["N", 0.5, 0.8333, 0.122], ["N", 0.5, 0.3333, 0.122], ["N", 0.6667, 0.6667, 0.122], ["N", 0.8333, 1.0, 0.122], ["N", 0.6667, 0.1667, 0.122], ["N", 0.8333, 0.5, 0.122], ["N", 0.0, 0.8333, 0.122], ["N", 1.0, 0.3333, 0.122], ["Ga", 0.1667, 0.6667, 0.163], ["Ga", 0.3333, 1.0, 0.163], ["Ga", 0.1667, 0.1667, 0.163], ["Ga", 0.3333, 0.5, 0.163], ["Ga", 0.5, 0.8333, 0.163], ["Ga", 0.5, 0.3333, 0.163], ["Ga", 0.6667, 0.6667, 0.163], ["Ga", 0.8333, 1.0, 0.163], ["Ga", 0.6667, 0.1667, 0.163], ["Ga", 0.8333, 0.5, 0.163], ["Ga", 0.0, 0.8333, 0.163], ["Ga", 1.0, 0.3333, 0.163], ["N", 0.0, 0.5, 0.1764], ["N", 0.1667, 0.8333, 0.1764], ["N", 0.0, 0.0, 0.1764], ["N", 0.1667, 0.3333, 0.1764], ["N", 0.3333, 0.6667, 0.1764], ["N", 0.3333, 0.1667, 0.1764], ["N", 0.5, 0.5, 0.1764], ["N", 0.6667, 0.8333, 0.1764], ["N", 0.5, 0.0, 0.1764], ["N", 0.6667, 0.3333, 0.1764], ["N", 0.8333, 0.6667, 0.1764], ["N", 0.8333, 0.1667, 0.1764], ["Ga", 0.0, 0.5, 0.2173], ["Ga", 0.1667, 0.8333, 0.2173], ["Ga", 0.0, 0.0, 0.2173], ["Ga", 0.1667, 0.3333, 0.2173], ["Ga", 0.3333, 0.6667, 0.2173], ["Ga", 0.3333, 0.1667, 0.2173], ["Ga", 0.5, 0.5, 0.2173], ["Ga", 0.6667, 0.8333, 0.2173], ["Ga", 0.5, 0.0, 0.2173], ["Ga", 0.6667, 0.3333, 0.2173], ["Ga", 0.8333, 0.6667, 0.2173], ["Ga", 0.8333, 0.1667, 0.2173], ["N", 0.1667, 0.6667, 0.2307], ["N", 0.3333, 1.0, 0.2307], ["N", 0.1667, 0.1667, 0.2307], ["N", 0.3333, 0.5, 0.2307], ["N", 0.5, 0.8333, 0.2307], ["N", 0.5, 0.3333, 0.2307], ["N", 0.6667, 0.6667, 0.2307], ["N", 0.8333, 1.0, 0.2307], ["N", 0.6667, 0.1667, 0.2307], ["N", 0.8333, 0.5, 0.2307], ["N", 0.0, 0.8333, 0.2307], ["N", 1.0, 0.3333, 0.2307], ["H", 0.3333, 1.0, 0.252], ["H", 0.1667, 0.1667, 0.252], ["H", 0.3333, 0.5, 0.252], ["H", 0.5, 0.8333, 0.252], ["H", 0.6667, 0.6667, 0.252], ["H", 0.6667, 0.1667, 0.252], ["H", 0.8333, 0.5, 0.252], ["H", 0.0, 0.8333, 0.252], ["H", 1.0, 0.3333, 0.252], ["O", 0.8526, 0.2467, 0.7076], ["O", 0.1985, 0.3242, 0.9592], ["O", 0.6242, 0.8127, 0.6249], ["La", 0.0708, 0.2526, 0.7078], ["O", 0.6824, 0.0351, 0.9089], ["O", 0.2053, 0.2219, 0.7428], ["O", 0.1656, 0.2909, 0.6243], ["O", 0.5152, 0.5201, 0.9597], ["O", 0.725, 0.9046, 0.7139], ["O", 0.3111, 0.9848, 0.851], ["La", 0.6261, 0.4763, 0.7671], ["La", 0.299, 0.4573, 0.7613], ["O", 0.8394, 0.5081, 0.791], ["O", 0.3507, 0.0694, 0.6792], ["La", 0.7112, 0.4411, 0.8383], ["O", 0.7629, 0.7501, 0.9045], ["La", 0.3536, 0.4871, 0.8383], ["La", 0.6427, 0.0629, 0.7212], ["O", 0.4706, 0.4819, 0.6264], ["O", 0.108, 0.5051, 0.7491], ["O", 0.8288, 0.1376, 0.6237], ["O", 0.6452, 0.0533, 0.6702], ["La", 0.0235, 0.5013, 0.8722], ["O", 0.4016, 0.0652, 0.9159], ["La", 0.2651, 0.4849, 0.6504], ["La", 0.6619, 0.5156, 0.6516], ["O", 0.2069, 0.6177, 0.8362], ["O", 0.5361, 0.276, 0.8034], ["O", 0.482, 0.4656, 0.7306], ["La", 0.8012, 0.2882, 0.9321], ["O", 0.6475, 0.3294, 0.9597], ["O", 0.1405, 0.7384, 0.8884], ["La", 0.7906, 0.9465, 0.6543], ["O", 0.1026, 0.0196, 0.906], ["O", 0.432, 0.7207, 0.751], ["La", 0.9041, 0.8292, 0.7124], ["O", 0.2154, 0.4733, 0.8845], ["O", 0.6546, 0.2751, 0.8729], ["La", 0.2578, 0.7797, 0.7351], ["O", 0.8749, 0.3229, 0.83], ["La", 0.683, 0.5369, 0.9277], ["O", 0.2738, 0.3085, 0.6818], ["La", 0.474, 0.9123, 0.9376], ["O", 0.8291, 0.1448, 0.9617], ["La", 0.3648, 0.8053, 0.8636], ["La", 0.0838, 0.8918, 0.8663], ["La", 0.0273, 0.1295, 0.8169], ["O", 0.8756, 0.5155, 0.9099], ["O", 0.7276, 0.7081, 0.6812], ["La", 0.0659, 0.5282, 0.7976], ["O", 0.857, 0.6752, 0.96], ["O", 0.3889, 0.0214, 0.7473], ["La", 0.8286, 0.9474, 0.9329], ["O", 0.8901, 0.6871, 0.8423], ["O", 0.0065, 0.4797, 0.6255], ["La", 0.1067, 0.2282, 0.8904], ["O", 0.1986, 0.8841, 0.6274], ["O", 0.0144, 0.041, 0.6847], ["O", 0.4828, 0.5493, 0.7935], ["O", 0.8073, 0.8745, 0.8092], ["La", 0.3402, 0.5251, 0.9309], ["La", 0.7392, 0.1217, 0.864], ["La", 0.3815, 0.2082, 0.7189], ["O", 0.6676, 0.3088, 0.7419], ["La", 0.707, 0.2182, 0.7892], ["O", 0.9259, 0.2816, 0.8918], ["O", 0.9811, 0.9794, 0.6256], ["O", 0.9918, 0.4821, 0.9605], ["La", 0.0472, 0.6617, 0.6547], ["O", 0.3915, 0.7822, 0.6924], ["La", 0.7227, 0.7645, 0.8578], ["La", 0.3397, 0.0206, 0.7998], ["O", 0.1652, 0.3728, 0.8022], ["O", 0.724, 0.0535, 0.7663], ["La", 0.4187, 0.2019, 0.8782], ["O", 0.8589, 0.6536, 0.626], ["La", 0.1896, 0.1083, 0.6506], ["O", 0.2203, 0.2341, 0.8501], ["O", 0.2239, 0.8928, 0.9636], ["La", 0.8249, 0.2885, 0.655], ["La", 0.9047, 0.4688, 0.7215], ["O", 0.0871, 0.4505, 0.6812], ["O", 0.0167, 0.0054, 0.9625], ["La", 0.422, 0.9224, 0.6551], ["La", 0.2503, 0.1171, 0.9437], ["O", 0.6398, 0.8434, 0.9614], ["O", 0.0527, 0.7235, 0.7059], ["O", 0.9127, 0.0417, 0.8605], ["O", 0.567, 0.5057, 0.8588], ["O", 0.4235, 0.7532, 0.9061], ["O", 0.315, 0.6814, 0.9606], ["O", 0.6561, 0.3169, 0.6266], ["O", 0.5492, 0.0078, 0.8144], ["La", 0.5936, 0.8349, 0.7915], ["La", 0.5369, 0.6936, 0.7099], ["O", 0.1147, 0.9853, 0.8117], ["O", 0.1603, 0.7749, 0.7818], ["O", 0.8024, 0.6999, 0.7517], ["O", 0.3474, 0.3096, 0.9107], ["La", 0.9402, 0.7698, 0.7936], ["La", 0.0618, 0.6892, 0.9375], ["O", 0.8295, 0.4853, 0.677], ["O", 0.3134, 0.6956, 0.6273], ["O", 0.5226, 0.7494, 0.841]]}, "definitions": "The barrier for holes is the channel's valence edge less the insulator's, and that for electrons is the insulator's conduction edge less the channel's. By our own rule, the glass's valence edge passes over one filled level for every 20 anions, which in oxides usually puts it 0.2 to 0.7 eV under the highest, and with nitrogen can put it further. Its conduction edge passes over up to as many empty levels that are spread over fewer than ten atoms.", "notes_on_the_results": {"known_limit": "Against 12 measured cases on GaN and SiC, ten of this method's conduction edges were within about 0.8 eV, as often high as low. MgO's was about 3 eV too low, and that of an oxide of Al and Ti 1.5 eV too high. So a change in the barrier for electrons between insulators was no better than predicting none. "}, "run_times": ["r²SCAN and HSE06 on the channel's crystal (4 atoms): 11 s on 16 vCPUs (Intel Xeon).", "melt, quench and vibrations of the glass with PET-MAD, 6 runs (90 atoms): 837 to 2,904 s each on 4 vCPUs (AMD EPYC, Intel Xeon).", "r²SCAN relaxation of the glass in the DFT code, 6 runs (90 atoms): 275 to 450 s each on 16 vCPUs (AMD EPYC, Intel Xeon).", "levels of the glass in the DFT code, once with HSE06 and twice with dielectric-dependent PBE0, 6 runs (90 atoms): 260 to 976 s each on 16 vCPUs (AMD EPYC, Intel Xeon).", "melt and quench of the insulator on the channel with PET-MAD, 10 runs (272 atoms): 720 to 1,676 s each on 16 vCPUs (AMD EPYC, Intel Xeon).", "r²SCAN relaxation of the stack in the DFT code, 10 runs (362 atoms): 580 to 2,329 s each on 16 vCPUs (AMD EPYC, Intel Xeon)."]}